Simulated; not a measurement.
{"formula": "RbTlCuBr6", "space_group": "P1", "property": "refractive index and optical absorption", "method": {"name": "r²SCAN+rVV10 by independent particles, moved to HSE06's gap, without excitons, local fields, phonons or spin–orbit coupling", "program": "dft", "known_error": "We have no test on magnets, and in our tests on 54 other crystals with direct gaps over 1.2 eV, it missed the refractive index measured below the gap by 3% on average."}, "notes": ["The onsets share the error of HSE06's gap. In our tests on 44 magnetic insulators of 3d metals, HSE06 missed the measured gap, mostly an edge of absorption, by 0.7 eV on average, and was usually too wide.", "The remaining notes are on the crystal's structure and ground state.", "r²SCAN binds monovalent Cu in halides too weakly against divalent Cu and the metal, by 0.3 to 0.5 eV for each Cu atom in our tests against measurement. So it makes the real CuCl, CuBr and CuI unstable, and halides with less Cu too stable.", "Without a U, the gap in r²SCAN+rVV10 of a compound with moments on an open d shell can be several times too narrow.", "r²SCAN+rVV10 can choose the wrong magnetic order, or give one to a crystal that really has none."], "caution": "Some of these results are doubtful; see the notes after them.", "structure": {"cell": {"a": 6.719, "b": 6.748, "c": 7.083, "alpha": 94.91, "beta": 98.37, "gamma": 109.41}, "sites": [["Rb", "1a", 0, 0, 0], ["Tl", "1a", 0.6004, 0.3671, 0.4954], ["Cu", "1a", 0.2188, 0.6864, 0.5614], ["Br", "1a", 0.2722, 0.4694, 0.2897], ["Br", "1a", 0.3429, 0.0621, 0.6931], ["Br", "1a", 0.5179, 0.6443, 0.7731], ["Br", "1a", 0.5715, 0.0718, 0.2171], ["Br", "1a", 0.8999, 0.716, 0.37], ["Br", "1a", 0.9604, 0.4276, 0.7589]], "relaxed_in": "r²SCAN+rVV10", "starting_structure": "a calculated one from the Alexandria database"}, "values": {"refractive_index_at_long_wavelengths": 2.05, "electronic_permittivity": 4.2, "refractive_index_at_589_nm": 2.02, "refractive_index_at_589_nm_by_polarisation": {"at 14° from a": 1.52, "at 32° from c": 2.19, "at 38° from b": 2.34}, "birefringence_at_long_wavelengths": 0.191, "birefringence_at_589_nm": 0.824, "abbe_number": null, "onset_of_direct_absorption_at_1_per_μm_eV": 2.03, "onset_above_band_gap_eV": 0.0, "onset_of_direct_absorption_at_10_per_μm_eV": 2.06, "direct_absorption_at_589_nm_per_μm": 4.0, "efficiency_of_an_ideal_solar_cell_0.5_μm_thick_by_direct_absorption_percent": 20.0}, "ground_state": {"method": "r²SCAN+rVV10", "program": "dft", "energy_above_hull_meV_per_atom": 46, "magnetic_order": "antiferromagnetic"}, "notes_on_the_results": {"notes": ["Every transition is moved up by 1.09 eV, which makes the least direct gap 2.03 eV, as in HSE06. That is also its band gap.", "The transition across r²SCAN+rVV10's least direct gap is forbidden or nearly so: its Kane energy 2|p|²/m is under 0.01 eV. The first transition at that point whose mean Kane energy is 1 eV or more lies 2.21 eV higher. But absorption is strong just above that gap, so the transition across the least direct gap doesn't describe the edge.", "The polarisations' onsets lie close together: their spread, from where one reaches 1 per μm to where all do, is 0.02 eV.", "Up to 9 eV, the mean ε₂, smoothed by 0.1 eV, has peaks of 1.7 at 2.4 eV, 2.4 at 3.3 eV, 3.6 at 4.7 eV and 1.9 at 6.1 eV.", "Light of 589 nm lies above the direct gap, so the index there is the real part of a complex one, which we haven't tested and which can change fast with the wavelength. The mean index doesn't rise from 656 nm to 486, where it is 2.28 and 2.09, so it has no Abbe number.", "The mean indices, the absorption, its onsets and the efficiency are from n and k averaged over the three principal polarisations, whose permittivities are the eigenvalues of the complex tensor. The electronic permittivity is the mean of those eigenvalues in the static limit, and so needn't be the mean index squared. At 589 nm the three polarisations have indices of 1.52, 2.19 and 2.34, and coefficients 4πk/λ of 9.4, 1.3 and 1.3 per μm. Where the polarisations differ much, a real film or powder can be far from their mean, depending on its grains' size and orientation.", "Sunlight (AM1.5G) offers 14.0 mA/cm² above the band gap of 2.03 eV, of which a film 500 nm thick on a mirror, with no reflection at its front, absorbs 12.6. With only the radiative loss of a perfect absorber with that gap, a film's efficiency would be 20.0%. That is as uncertain as the absorption near the edge.", "The shift exceeds the gap that it corrects, so the strength of the absorption near the edge is uncertain. Where that absorption is strong, the index is uncertain too, even at long wavelengths. In a magnet one shift for all transitions is crude, and those within an ion's own shell, which colour many such crystals, are missing. If p, d or f levels of Tl form a band edge, spin–orbit coupling mixes them, which can brighten a weak or forbidden transition, though not one that parity forbids."]}, "run_times": {"this_property": ["HSE06 single point with band energies (18 atoms, 18 k-points, bands at 6 k-points, spin-polarised): 80 s on 32 vCPUs (Intel Xeon).", "r²SCAN+rVV10 single point with independent-particle optics (18 atoms, 72 k-points, 185 bands, k·p interpolation between the k-points, spin-polarised): 3.9 min on 16 vCPUs (Intel Xeon).", "r²SCAN+rVV10 single point with independent-particle optics (18 atoms, 72 k-points, 1 k-point for the optics, 30 empty bands, spin-polarised): 2.4 min on 16 vCPUs (Intel Xeon).", "Together these used 2.4 vCPU-hours."]}}